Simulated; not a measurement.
{"step": "OH* → H* + O*", "face": "η₂-CuAl(001)", "about": "Part of a network of reactions for the thermal atomic layer deposition of CuAl on itself. The slab was cut from the crystal at rev-vdW-DF2's lattice (a = 12.064, b = 4.085, c = 6.914 Å), and is 11.3 Å thick, with its lowest 70% of atoms held and Al and Cu outermost. That cell is monoclinic, with β = 124.9°. In rev-vdW-DF2 it had the lowest surface energy of 43 endings of 6 low-index faces that aren't polar, each in its smallest cell, at chemical potentials midway between those of the film's equilibria with its two neighbouring solids. In rev-vdW-DF2's tests of this slab with Cl, CO and an adatom, a finer k-mesh than the energies' moved an energy of adsorption by up to 0.02 eV (1.6%), a wider cell (where the site was the same) by 0.01 eV (1.1%), and more held layers by 0.05 eV (3.6%), where the percentages are of those energies' mean size. The film is taken to be this form of the crystal, though it may grow in another, or be amorphous.", "method": "Plane-wave PAW DFT in our DFT code. rev-vdW-DF2 made the structures and vibrations, from starts that learned potentials proposed, and r²SCAN+rVV10, optB88-vdW and RPBE are single points on those structures. optB88-vdW is close kin to rev-vdW-DF2, so their agreement shows little, and RPBE has no dispersion, so it binds large fragments too weakly. A star marks what is adsorbed. Each fragment is alone in its cell on a clean face, where a film that grows is crowded and rough. Energies are electronic, with no zero-point energy unless they say so. The slab is Al60Cu55, with its lowest 80 atoms held, in a cell of 1.23 nm² by 27.5 Å, with a dipole correction. Its k-mesh is 2×2 shifted for structures and 3×3 shifted for energies, which are extrapolated from a Gaussian smearing of 0.2 eV. Each energy had a search for lower electronic states. rev-vdW-DF2's also tested for a magnet, and the other methods have spin only where it found one. Wavenumbers are with the slab held still, so by the reduced mass the stretch of a bond to one of its atoms is too low, by up to about half where that atom is much the lighter. Reactants and products are each at their lowest found, and apart, from runs that aren't among those timed here. Atoms count as bonded within 1.22 times the sum of their covalent radii plus 0.1 Å, and hollows of different stacking aren't told apart.", "search": "The learned potential PET-MAD began 18 scans and 40 guesses with the bonds half made, and refined the lowest, which it also tried at 24 other places. Another learned potential climbed from 32 copies of the lowest tops. DFT tried 1 of the lowest paths, and a lower one may exist. Moves between sites and conformers are taken to be faster than the step. One calculator jumped between all these structures, which is the likely cause of any warning on its trajectory's energy.", "known_errors": ["Against 15 barriers of small molecules on Ru, Rh, Ir and NiAl, derived from measurements (three are those of functionals that match molecular beams, one of them RPBE), the mean absolute error was 0.41 eV (46% of the mean size) in rev-vdW-DF2, 0.50 (55%) in r²SCAN+rVV10, 0.35 (39%) in optB88-vdW and 0.16 (18%) in RPBE. On average rev-vdW-DF2 put the 7 from the gas 0.56 eV (77%) too low, the 5 splittings on the surface 0.29 eV (31%) too low and the 3 recombinations 0.28 eV (22%) too high. In rev-vdW-DF2, 29 differences between them of over 0.2 eV (0.87 on average) were 58% off, and 86% had the right sign. So rev-vdW-DF2 missed our pass mark (0.2 eV and 25%, with differences under 50% off and 85% right in sign). RPBE met it. Trends between faces are barely tested. No measured case had a halogen, a precursor or a large ligand, or was on Mo or a silicide.", "A random 162 steps were searched again on PET-MAD alone, about three times as hard and from another seed. In rev-vdW-DF2 its top was over 0.1 eV lower (about 14% of a typical barrier) in 24, and that much higher in 11. Only 10 of the lower ones were converged saddles that lead to the products, and those were at most 0.5 eV lower.", "As a test of the program alone, VASP made r²SCAN+rVV10 single points on the same structures for 1099 steps of smaller fragments without spin. Its barriers differed from our DFT code's by a mean 0.004 eV (0.6% of their mean size), and by at most 0.03."], "outcome": "The top is a saddle that was converged on DFT's forces, with a negative curvature along its mode. DFT relaxations from its two sides gave the structures before and after it. Those could stop at 0.05 eV/Å, so either may be a shelf and no true minimum.", "top_above_the_reactants_eV": {"rev-vdW-DF2": 0.95, "r²SCAN+rVV10": 1.04, "optB88-vdW": 0.96, "RPBE": 1.04, "range": "0.09 eV, 9% of their mean size (0.09 eV without RPBE)"}, "reaction_energy_eV": {"rev-vdW-DF2": -0.05, "r²SCAN+rVV10": 0.08, "optB88-vdW": -0.21, "RPBE": 0.01, "range": "0.29 eV, of values near zero (0.29 eV without RPBE)", "signs": "differ"}, "rates": {"about": "By transition-state theory, at kT/h over the highest in free energy of the top and the two sides, with no tunnelling, diffusion or count of equivalent paths. Where two fragments meet, a constant is per site, and is to be multiplied by both coverages. The adsorbate's atoms vibrate harmonically on a rigid slab, with imaginary modes and those under 50 cm⁻¹ raised to that, which understates the entropy of what is loosely bound.", "°C": [200, 300, 400], "forward": {"rev-vdW-DF2_zero_point_change_to_the_top_eV": -0.19, "rev-vdW-DF2_prefactor_over_the_top_at_300_°C_per_s": "4.5e+12", "log10_rate_constant_per_s": {"rev-vdW-DF2": [4.5, 5.9, 7.0], "r²SCAN+rVV10": [3.6, 5.2, 6.4], "optB88-vdW": [4.5, 5.9, 7.0], "RPBE": [3.6, 5.2, 6.4], "range": [0.9, 0.7, 0.6], "range_without_RPBE": [0.9, 0.7, 0.6]}}, "backward": {"rev-vdW-DF2_zero_point_change_to_the_top_eV": -0.08, "rev-vdW-DF2_prefactor_over_the_top_at_300_°C_per_s": "6.5e+12", "log10_rate_constant_per_s": {"rev-vdW-DF2": [2.9, 4.6, 5.9], "r²SCAN+rVV10": [3.4, 5.1, 6.3], "optB88-vdW": [1.2, 3.3, 4.7], "RPBE": [2.6, 4.5, 5.7], "range": [2.2, 1.8, 1.6], "range_without_RPBE": [2.2, 1.8, 1.6]}}}, "in_rev-vdW-DF2": {"apart": {"OH*": "O to 2 Al", "H*": "H to 1 Al", "O*": "O to 2 Al"}, "along_the_path": {"before": {"eV_against_the_top_on_the_structures_mesh": -0.97, "parting_O1–H2_Å": 0.98, "bonded": "O to 2 Al"}, "top": {"eV_against_the_top_on_the_structures_mesh": 0.0, "parting_O1–H2_Å": 1.45, "bonded": "O to 2 Al; H to 1 Cu"}, "after": {"eV_against_the_top_on_the_structures_mesh": -0.78, "parting_O1–H2_Å": 2.83, "bonded": "O to 2 Al; H to 1 Al and 1 Cu"}}, "at_the_top": {"bonds_to_the_slab_Å": {"O1–Al(s)": [1.84, 1.85], "H2–Cu(s)": [1.85]}, "bader_charge_e": -1.5, "bader_charges_e": {"O1": -1.51, "H2": 0.01}, "work_function_eV": {"clean": 4.09, "with_it": 4.29}, "d_band_centre_of_the_bonded_atoms_when_clean_eV": -3.45, "largest_move_of_a_slab_atom_Å": 0.64, "wavenumbers_cm-1": "1312i 246 417 471 670 750", "structure_Å": "O1 0.00 0.00 1.17; H2 0.21 -1.41 0.91; Al(s) 1.27 0.92 0.20; Al(s) -1.54 -0.34 0.22; Cu(s) -0.66 -2.75 -0.02"}}, "run_times": ["a search for a fragment's poses with the learned potential PET-MAD (117 atoms): 235 s on 16 vCPUs (AMD EPYC).", "a search for a step's saddles with the learned potential PET-MAD (117 atoms): 1,268 s on 16 vCPUs (AMD EPYC).", "rev-vdW-DF2 search for a saddle and its ends in our DFT code, with the learned potential PET-MAD choosing the steps (117 atoms): 672 s on 16 vCPUs (AMD EPYC).", "rev-vdW-DF2 relaxation of a slab in our DFT code (115 atoms): 109 s on 16 vCPUs (Intel Xeon).", "rev-vdW-DF2 single point on a slab in our DFT code, with a search for lower electronic states, 3 runs (115 to 117 atoms): 61 to 713 s each on 16 vCPUs (Intel Xeon).", "r²SCAN+rVV10 single point on a slab in our DFT code, with a search for lower electronic states, 2 runs (115 to 117 atoms): 171 to 178 s each on 16 vCPUs (AMD EPYC).", "optB88-vdW single point on a slab in our DFT code, with a search for lower electronic states, 2 runs (115 to 117 atoms): 85 to 266 s each on 16 vCPUs (AMD EPYC, Intel Xeon).", "RPBE single point on a slab in our DFT code, with a search for lower electronic states, 2 runs (115 to 117 atoms): 43 to 107 s each on 16 vCPUs (AMD EPYC, Intel Xeon).", "searches for saddles and their ends with a learned potential, and not DFT (117 atoms): 16 s on one shared H100.", "rev-vdW-DF2 force constants of an adsorbate by finite differences in our DFT code (117 atoms): 281 s on 16 vCPUs (AMD EPYC)."]}